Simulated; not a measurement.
{"formula": "C10H8I2N2Zn", "space_group": "C2/c", "property": "orbital make-up of the electronic states", "method": {"name": "r²SCAN+rVV10, with Löwdin's projections of the states", "program": "our DFT code", "known_error": "In our tests on 61 crystals, our DFT code and VASP agreed within 0.05 eV on a centre and 1 point on a share nine times in ten, but another choice of orbitals often changes a share by 10 to 60% of itself, and typically moves a centre by 0.1 eV, or by 0.3 for an early metal's d and 0.7 for a metal's p."}, "notes": ["Our DFT code projects the states on free atoms' orbitals, made orthogonal by Löwdin's method, and our own script averages over energy, so counts and shares are approximate.", "A shell's centre is the mean energy of the middle 80% of its filled states, over all its element's atoms, and its marks are the means around their 10% and 90% points. Its count includes its share of the bonds, so a formally empty shell has one too.", "In our tests against measurement (in arXiv:1505.05245 and arXiv:2007.11150), r²SCAN put the d states of Zn and Cd 1.6 to 3.2 eV too high.", "Energies are from the valence-band top, and states are counted down to −12 eV, or −17 for Zn 3d. A shell may have gaps between its marks, so its centre is a mean and needn't be a level. Weight in a distant band can pull a mark far out, and the centre too.", "The shares of the highest filled and the lowest empty state are means over any states that are degenerate with them. Those within 0.3 eV can differ, since a flatter band nearby can outweigh that state.", "The rest of the states lies in shells that aren't named, such as most elements' outer s, or in no orbital, as between the atoms. Most metals' empty p shells aren't projected on, so their neighbours' counts and shares take in part of that weight.", "These states are calculated without spin–orbit coupling, which would split I 5p.", "The remaining notes are on the crystal's structure and ground state.", "In a crystal of molecules, the gap in r²SCAN+rVV10 was typically 35 to 45% narrower than by G₀W₀ in our tests.", "With spin–orbit coupling a gap in r²SCAN+rVV10 is usually too narrow, so it needn't be nearer the real one than the gap without."], "caution": "Some of these results are doubtful; see the notes after them.", "values": {"filled_shells": {"N 2p": {"electrons_per_atom": 3.7, "centre_eV": -4.94, "lower_mark_eV": -10.2, "upper_mark_eV": -1.7}, "H 1s": {"electrons_per_atom": 0.7, "centre_eV": -6.14, "lower_mark_eV": -10.5, "upper_mark_eV": -3.5}, "Zn 3d": {"electrons_per_atom": 10.0, "centre_eV": -5.4, "lower_mark_eV": -6.0, "upper_mark_eV": -4.3}, "C 2p": {"electrons_per_atom": 2.8, "centre_eV": -5.28, "lower_mark_eV": -10.3, "upper_mark_eV": -1.7}, "I 5p": {"electrons_per_atom": 5.6, "centre_eV": -0.61, "lower_mark_eV": -2.2, "upper_mark_eV": -0.1}}, "shares_within_0.3_eV_of_the_valence_band_top_percent": {"I 5p": 92, "C 2p": 4, "N 2p": 2, "Zn 3d": 1, "the rest": 1}, "shares_within_0.3_eV_of_the_conduction_band_bottom_percent": {"C 2p": 69, "N 2p": 25, "I 5p": 1, "the rest": 4}, "shares_of_the_highest_filled_state_percent": {"I 5p": 89, "C 2p": 4, "N 2p": 3, "Zn 3d": 2, "the rest": 2}, "shares_of_the_lowest_empty_state_percent": {"C 2p": 64, "N 2p": 31, "I 5p": 1, "the rest": 4}}, "structure": {"cell": {"a": 15.704, "b": 8.179, "c": 12.808, "beta": 129.44}, "sites": [["N", "8f", 0.0567, 0.1548, 0.206], ["H", "8f", 0.0445, 0.2546, 0.7156], ["H", "8f", 0.1297, 0.2904, 0.1464], ["H", "8f", 0.1488, 0.2317, 0.6313], ["H", "8f", 0.1952, 0.0466, 0.0982], ["Zn", "4e", 0, 0.3433, 0.25], ["C", "8f", 0.0319, 0.0062, 0.2257], ["C", "8f", 0.0649, 0.1356, 0.7003], ["C", "8f", 0.1138, 0.1674, 0.1618], ["C", "8f", 0.1239, 0.1223, 0.6538], ["C", "8f", 0.1493, 0.0314, 0.1345], ["I", "8f", 0.1512, 0.5003, 0.4618]], "relaxed_in": "r²SCAN+rVV10", "starting_structure": "a measured one from the Crystallography Open Database"}, "ground_state": {"method": "r²SCAN+rVV10", "program": "our DFT code", "energy_above_hull_meV_per_atom": 187, "magnetic_order": "none"}, "notes_on_the_results": {"notes": ["What a shell has below the lowest energy that is counted, as in the 2s bands of N, O and F, is left out, so its count can be short. That limit may run through a band here, so the marks and centres of N 2p, H 1s and C 2p may depend on it."]}, "run_times": {"this_property": ["Our DFT code, r²SCAN+rVV10 single point with density of states (46 atoms, 4×4×4 k-mesh, 8×8×8 k-mesh for the density of states): 2.1 min on 16 vCPUs (AMD EPYC)."]}}